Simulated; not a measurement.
{"material": "amorphous Zr₀.₆Ba₀.₄O₁.₁₆N₀.₂₉ on GaN", "family": "amorphous insulators on GaN and silicon carbide", "design": {"channel": "GaN", "host": "Zr", "guest": "Ba", "share": 0.4, "nitrogen": 0.2}, "what": "one periodic stack of amorphous Zr₀.₆Ba₀.₄O₁.₁₆N₀.₂₉ and GaN(0001), with two interfaces", "formula": "Ba17Ga120Zr25H18N134O55", "method": "Quenched from the melt with the learned potential PET-MAD, and partly relaxed in r²SCAN with the channel's inner planes held. The barriers use this stack's line-up, HSE06 edges for the channel, and dielectric-dependent PBE0 edges for the vibrating glass. The channel is two mirrored halves, whose backs are capped with hydrogen and face each other across a gap.", "check_against_measurements": {"summary": "Barriers for holes were compared with 18 photoemission values from three groups, mostly of simple oxides on GaN. A change of insulator within one group's values was 0.63 eV off, against 1.03 eV for predicting no change, but among the metal oxides alone it was hardly better than predicting no change. Barriers for electrons failed the same check (1.6 eV off, no better than no change), and oxynitrides, the interface's own dipole and the other properties are unchecked.", "properties": {"barrier for holes": {"bar": "missed, with an error in a change of 0.63 eV, where 0.5 was allowed and predicting no change gives 1.03", "least_change_taken_as_resolved": "0.65 eV"}}, "failed": {"barrier for electrons": "an error in a change of 1.63 eV, against a bar of 0.50 and 1.60 for predicting no change"}}, "known_limit": "Against 12 measured cases on GaN and SiC, ten of this method's conduction edges were within about 0.8 eV, as often high as low. MgO's was about 3 eV too low, and that of an oxide of Al and Ti 1.5 eV too high. So a change in the barrier for electrons between insulators was no better than predicting none.", "caveats": ["By our own rule, a cell is partly crystallised if its cations' strongest Bragg peak is over half a perfect crystal's. Glassy ones have 0.15 to 0.4 of it, and some lie between.", "The hybrid's gaps of these glasses can miss those of real films by about 2 eV either way. Silica's is 9.9 eV against a measured 8.9 (Afanas'ev and Stesmans, 2000), and MgO's barriers on GaN are 2.3 eV for holes and 0.1 for electrons, against a measured 1.2 and 2.8 (Supardan and colleagues, 2019)."], "against_photoemission": "This very pair wasn't compared. In the check's ZrO₂ on GaN, the insulator's conduction edge over the channel's valence edge is 0.32 eV below one group's measured value, and the barrier for holes is 0.75 eV above one group's measured value. Nitrogen moves the valence edge, and this design may miss by another amount.", "quench_ps": 13.8, "partly_crystallised": false, "strongest_bragg_peak_of_the_cations": 0.275, "barriers_ev": {"electrons": 1.66, "holes": -0.59}, "r2scan_gap_at_one_k_point_ev": 1.127, "largest_force_left_ev_angstrom": 0.16, "structure_from_learned_potential": {"lattice_angstrom": [[9.567, 5.524, 0.0], [-9.567, 5.524, 0.0], [0.0, 0.0, 49.022]], "sites_fractional": [["Ga", 0.9987, 0.4976, 0.5736], ["Ga", 0.1638, 0.8379, 0.5716], ["Ga", 0.997, 0.9983, 0.5737], ["Ga", 0.1668, 0.3341, 0.5751], ["Ga", 0.3313, 0.6714, 0.5727], ["Ga", 0.3326, 0.1657, 0.5741], ["Ga", 0.4992, 0.5008, 0.5609], ["Ga", 0.6673, 0.8294, 0.5733], ["Ga", 0.4988, 0.0014, 0.5719], ["Ga", 0.6691, 0.3362, 0.5743], ["Ga", 0.8374, 0.6655, 0.5719], ["Ga", 0.8214, 0.1549, 0.5711], ["N", 0.1626, 0.6673, 0.5596], ["N", 0.3334, 0.0024, 0.5589], ["N", 0.1659, 0.1664, 0.561], ["N", 0.3312, 0.5032, 0.5593], ["N", 0.5025, 0.8347, 0.5598], ["N", 0.4991, 0.3319, 0.5594], ["N", 0.6702, 0.6663, 0.5585], ["N", 0.832, 0.9933, 0.5587], ["N", 0.6622, 0.1692, 0.5589], ["N", 0.8333, 0.4983, 0.5592], ["N", 0.9976, 0.8347, 0.5589], ["N", 0.9959, 0.3274, 0.5609], ["Ga", 0.1652, 0.6667, 0.5197], ["Ga", 0.3334, 0.0003, 0.5193], ["Ga", 0.1664, 0.1664, 0.5205], ["Ga", 0.3289, 0.5001, 0.5184], ["Ga", 0.5008, 0.8338, 0.5197], ["Ga", 0.5001, 0.3289, 0.5186], ["Ga", 0.6709, 0.6705, 0.518], ["Ga", 0.834, 0.9992, 0.5193], ["Ga", 0.6661, 0.1671, 0.5193], ["Ga", 0.8335, 0.4994, 0.5196], ["Ga", 0.0002, 0.8343, 0.5193], ["Ga", 0.9993, 0.3326, 0.5203], ["N", 0.0, 0.5, 0.5063], ["N", 0.1667, 0.8333, 0.5063], ["N", 0.0, 0.0, 0.5063], ["N", 0.1667, 0.3333, 0.5063], ["N", 0.3333, 0.6667, 0.5063], ["N", 0.3333, 0.1667, 0.5063], ["N", 0.5, 0.5, 0.5063], ["N", 0.6667, 0.8333, 0.5063], ["N", 0.5, 0.0, 0.5063], ["N", 0.6667, 0.3333, 0.5063], ["N", 0.8333, 0.6667, 0.5063], ["N", 0.8333, 0.1667, 0.5063], ["Ga", 0.0, 0.5, 0.4664], ["Ga", 0.1667, 0.8333, 0.4664], ["Ga", 0.0, 0.0, 0.4664], ["Ga", 0.1667, 0.3333, 0.4664], ["Ga", 0.3333, 0.6667, 0.4664], ["Ga", 0.3333, 0.1667, 0.4664], ["Ga", 0.5, 0.5, 0.4664], ["Ga", 0.6667, 0.8333, 0.4664], ["Ga", 0.5, 0.0, 0.4664], ["Ga", 0.6667, 0.3333, 0.4664], ["Ga", 0.8333, 0.6667, 0.4664], ["Ga", 0.8333, 0.1667, 0.4664], ["N", 0.1667, 0.6667, 0.4533], ["N", 0.3333, 1.0, 0.4533], ["N", 0.1667, 0.1667, 0.4533], ["N", 0.3333, 0.5, 0.4533], ["N", 0.5, 0.8333, 0.4533], ["N", 0.5, 0.3333, 0.4533], ["N", 0.6667, 0.6667, 0.4533], ["N", 0.8333, 1.0, 0.4533], ["N", 0.6667, 0.1667, 0.4533], ["N", 0.8333, 0.5, 0.4533], ["N", 0.0, 0.8333, 0.4533], ["N", 1.0, 0.3333, 0.4533], ["Ga", 0.1667, 0.6667, 0.4134], ["Ga", 0.3333, 1.0, 0.4134], ["Ga", 0.1667, 0.1667, 0.4134], ["Ga", 0.3333, 0.5, 0.4134], ["Ga", 0.5, 0.8333, 0.4134], ["Ga", 0.5, 0.3333, 0.4134], ["Ga", 0.6667, 0.6667, 0.4134], ["Ga", 0.8333, 1.0, 0.4134], ["Ga", 0.6667, 0.1667, 0.4134], ["Ga", 0.8333, 0.5, 0.4134], ["Ga", 0.0, 0.8333, 0.4134], ["Ga", 1.0, 0.3333, 0.4134], ["N", 0.0, 0.5, 0.4004], ["N", 0.1667, 0.8333, 0.4004], ["N", 0.0, 0.0, 0.4004], ["N", 0.1667, 0.3333, 0.4004], ["N", 0.3333, 0.6667, 0.4004], ["N", 0.3333, 0.1667, 0.4004], ["N", 0.5, 0.5, 0.4004], ["N", 0.6667, 0.8333, 0.4004], ["N", 0.5, 0.0, 0.4004], ["N", 0.6667, 0.3333, 0.4004], ["N", 0.8333, 0.6667, 0.4004], ["N", 0.8333, 0.1667, 0.4004], ["Ga", 0.0, 0.5, 0.3604], ["Ga", 0.1667, 0.8333, 0.3604], ["Ga", 0.0, 0.0, 0.3604], ["Ga", 0.1667, 0.3333, 0.3604], ["Ga", 0.3333, 0.6667, 0.3604], ["Ga", 0.3333, 0.1667, 0.3604], ["Ga", 0.5, 0.5, 0.3604], ["Ga", 0.6667, 0.8333, 0.3604], ["Ga", 0.5, 0.0, 0.3604], ["Ga", 0.6667, 0.3333, 0.3604], ["Ga", 0.8333, 0.6667, 0.3604], ["Ga", 0.8333, 0.1667, 0.3604], ["N", 0.1667, 0.6667, 0.3474], ["N", 0.3333, 1.0, 0.3474], ["N", 0.1667, 0.1667, 0.3474], ["N", 0.3333, 0.5, 0.3474], ["N", 0.5, 0.8333, 0.3474], ["N", 0.5, 0.3333, 0.3474], ["N", 0.6667, 0.6667, 0.3474], ["N", 0.8333, 1.0, 0.3474], ["N", 0.6667, 0.1667, 0.3474], ["N", 0.8333, 0.5, 0.3474], ["N", 0.0, 0.8333, 0.3474], ["N", 1.0, 0.3333, 0.3474], ["H", 0.3333, 1.0, 0.3266], ["H", 0.1667, 0.1667, 0.3266], ["H", 0.3333, 0.5, 0.3266], ["H", 0.5, 0.8333, 0.3266], ["H", 0.6667, 0.6667, 0.3266], ["H", 0.6667, 0.1667, 0.3266], ["H", 0.8333, 0.5, 0.3266], ["H", 0.0, 0.8333, 0.3266], ["H", 1.0, 0.3333, 0.3266], ["Ga", 0.9808, 0.4817, 0.0017], ["Ga", 0.1694, 0.8364, 0.9993], ["Ga", 0.0069, 0.0036, 0.9958], ["Ga", 0.1666, 0.336, 0.9999], ["Ga", 0.3302, 0.663, 0.008], ["Ga", 0.3393, 0.1696, 0.9989], ["Ga", 0.5067, 0.5061, 0.9992], ["Ga", 0.6692, 0.8405, 0.0072], ["Ga", 0.5006, 0.0034, 0.9963], ["Ga", 0.6815, 0.3336, 0.0011], ["Ga", 0.8377, 0.6764, 0.9986], ["Ga", 0.8313, 0.1841, 0.001], ["N", 0.1579, 0.6565, 0.0117], ["N", 0.3366, 0.0018, 0.0132], ["N", 0.169, 0.1694, 0.0119], ["N", 0.3372, 0.4993, 0.0139], ["N", 0.4973, 0.8339, 0.0129], ["N", 0.5111, 0.34, 0.0117], ["N", 0.6693, 0.6727, 0.0132], ["N", 0.8373, 0.0111, 0.01], ["N", 0.6598, 0.161, 0.0149], ["N", 0.8331, 0.5106, 0.0139], ["N", 0.0027, 0.839, 0.0129], ["N", 0.0049, 0.3326, 0.0151], ["Ga", 0.1631, 0.666, 0.0534], ["Ga", 0.3342, 0.0009, 0.0524], ["Ga", 0.167, 0.1661, 0.052], ["Ga", 0.3336, 0.4973, 0.054], ["Ga", 0.4999, 0.8361, 0.0544], ["Ga", 0.5012, 0.3332, 0.0523], ["Ga", 0.6673, 0.665, 0.0536], ["Ga", 0.8377, 0.0043, 0.0529], ["Ga", 0.6649, 0.1655, 0.0538], ["Ga", 0.8327, 0.5016, 0.0536], ["Ga", 0.0005, 0.8345, 0.0523], ["Ga", 0.0015, 0.3334, 0.0542], ["N", 0.0, 0.5, 0.066], ["N", 0.1667, 0.8333, 0.066], ["N", 0.0, 0.0, 0.066], ["N", 0.1667, 0.3333, 0.066], ["N", 0.3333, 0.6667, 0.066], ["N", 0.3333, 0.1667, 0.066], ["N", 0.5, 0.5, 0.066], ["N", 0.6667, 0.8333, 0.066], ["N", 0.5, 0.0, 0.066], ["N", 0.6667, 0.3333, 0.066], ["N", 0.8333, 0.6667, 0.066], ["N", 0.8333, 0.1667, 0.066], ["Ga", 0.0, 0.5, 0.106], ["Ga", 0.1667, 0.8333, 0.106], ["Ga", 0.0, 0.0, 0.106], ["Ga", 0.1667, 0.3333, 0.106], ["Ga", 0.3333, 0.6667, 0.106], ["Ga", 0.3333, 0.1667, 0.106], ["Ga", 0.5, 0.5, 0.106], ["Ga", 0.6667, 0.8333, 0.106], ["Ga", 0.5, 0.0, 0.106], ["Ga", 0.6667, 0.3333, 0.106], ["Ga", 0.8333, 0.6667, 0.106], ["Ga", 0.8333, 0.1667, 0.106], ["N", 0.1667, 0.6667, 0.119], ["N", 0.3333, 1.0, 0.119], ["N", 0.1667, 0.1667, 0.119], ["N", 0.3333, 0.5, 0.119], ["N", 0.5, 0.8333, 0.119], ["N", 0.5, 0.3333, 0.119], ["N", 0.6667, 0.6667, 0.119], ["N", 0.8333, 1.0, 0.119], ["N", 0.6667, 0.1667, 0.119], ["N", 0.8333, 0.5, 0.119], ["N", 0.0, 0.8333, 0.119], ["N", 1.0, 0.3333, 0.119], ["Ga", 0.1667, 0.6667, 0.1589], ["Ga", 0.3333, 1.0, 0.1589], ["Ga", 0.1667, 0.1667, 0.1589], ["Ga", 0.3333, 0.5, 0.1589], ["Ga", 0.5, 0.8333, 0.1589], ["Ga", 0.5, 0.3333, 0.1589], ["Ga", 0.6667, 0.6667, 0.1589], ["Ga", 0.8333, 1.0, 0.1589], ["Ga", 0.6667, 0.1667, 0.1589], ["Ga", 0.8333, 0.5, 0.1589], ["Ga", 0.0, 0.8333, 0.1589], ["Ga", 1.0, 0.3333, 0.1589], ["N", 0.0, 0.5, 0.172], ["N", 0.1667, 0.8333, 0.172], ["N", 0.0, 0.0, 0.172], ["N", 0.1667, 0.3333, 0.172], ["N", 0.3333, 0.6667, 0.172], ["N", 0.3333, 0.1667, 0.172], ["N", 0.5, 0.5, 0.172], ["N", 0.6667, 0.8333, 0.172], ["N", 0.5, 0.0, 0.172], ["N", 0.6667, 0.3333, 0.172], ["N", 0.8333, 0.6667, 0.172], ["N", 0.8333, 0.1667, 0.172], ["Ga", 0.0, 0.5, 0.2119], ["Ga", 0.1667, 0.8333, 0.2119], ["Ga", 0.0, 0.0, 0.2119], ["Ga", 0.1667, 0.3333, 0.2119], ["Ga", 0.3333, 0.6667, 0.2119], ["Ga", 0.3333, 0.1667, 0.2119], ["Ga", 0.5, 0.5, 0.2119], ["Ga", 0.6667, 0.8333, 0.2119], ["Ga", 0.5, 0.0, 0.2119], ["Ga", 0.6667, 0.3333, 0.2119], ["Ga", 0.8333, 0.6667, 0.2119], ["Ga", 0.8333, 0.1667, 0.2119], ["N", 0.1667, 0.6667, 0.225], ["N", 0.3333, 1.0, 0.225], ["N", 0.1667, 0.1667, 0.225], ["N", 0.3333, 0.5, 0.225], ["N", 0.5, 0.8333, 0.225], ["N", 0.5, 0.3333, 0.225], ["N", 0.6667, 0.6667, 0.225], ["N", 0.8333, 1.0, 0.225], ["N", 0.6667, 0.1667, 0.225], ["N", 0.8333, 0.5, 0.225], ["N", 0.0, 0.8333, 0.225], ["N", 1.0, 0.3333, 0.225], ["H", 0.3333, 1.0, 0.2458], ["H", 0.1667, 0.1667, 0.2458], ["H", 0.3333, 0.5, 0.2458], ["H", 0.5, 0.8333, 0.2458], ["H", 0.6667, 0.6667, 0.2458], ["H", 0.6667, 0.1667, 0.2458], ["H", 0.8333, 0.5, 0.2458], ["H", 0.0, 0.8333, 0.2458], ["H", 1.0, 0.3333, 0.2458], ["O", 0.9852, 0.4909, 0.6112], ["O", 0.8354, 0.3331, 0.9765], ["Ba", 0.2054, 0.5276, 0.6511], ["Zr", 0.8881, 0.219, 0.764], ["Ba", 0.4704, 0.4597, 0.6258], ["O", 0.6726, 0.721, 0.7829], ["Zr", 0.3183, 0.8004, 0.8183], ["O", 0.2105, 0.3348, 0.8417], ["Zr", 0.5636, 0.8289, 0.7784], ["Ba", 0.1906, 0.6356, 0.9342], ["Ba", 0.6553, 0.6124, 0.8287], ["Zr", 0.1621, 0.037, 0.6378], ["O", 0.195, 0.9981, 0.8622], ["O", 0.7316, 0.5981, 0.6584], ["N", 0.4205, 0.3792, 0.7263], ["O", 0.1255, 0.3968, 0.699], ["N", 0.3936, 0.873, 0.7776], ["Ba", 0.9478, 0.2146, 0.6371], ["O", 0.5196, 0.3019, 0.6655], ["O", 0.2598, 0.8649, 0.7205], ["N", 0.185, 0.8349, 0.9621], ["O", 0.0015, 0.9822, 0.9588], ["O", 0.4802, 0.9942, 0.6103], ["O", 0.9701, 0.8185, 0.7216], ["Zr", 0.0959, 0.7938, 0.6926], ["N", 0.0802, 0.2457, 0.7779], ["O", 0.6552, 0.7852, 0.6108], ["O", 0.8892, 0.8067, 0.9054], ["O", 0.1718, 0.883, 0.6085], ["O", 0.3517, 0.181, 0.6122], ["O", 0.9748, 0.627, 0.9197], ["O", 0.492, 0.5258, 0.962], ["N", 0.1636, 0.8562, 0.8076], ["O", 0.4134, 0.4801, 0.6741], ["Ba", 0.3595, 0.5562, 0.8718], ["O", 0.9165, 0.8857, 0.8323], ["N", 0.667, 0.3503, 0.6131], ["Ba", 0.3438, 0.1569, 0.8227], ["O", 0.767, 0.9279, 0.657], ["O", 0.7589, 0.0806, 0.6054], ["O", 0.1722, 0.3709, 0.9628], ["N", 0.3411, 0.356, 0.9055], ["O", 0.5109, 0.7835, 0.8194], ["O", 0.689, 0.6335, 0.7214], ["Zr", 0.2149, 0.4013, 0.8048], ["O", 0.9872, 0.988, 0.6124], ["Zr", 0.359, 0.0237, 0.9424], ["Zr", 0.8824, 0.3776, 0.7044], ["N", 0.5251, 0.0142, 0.9589], ["N", 0.7147, 0.3991, 0.7132], ["Zr", 0.5492, 0.5525, 0.7555], ["O", 0.5228, 0.3534, 0.8513], ["Zr", 0.0573, 0.8269, 0.8426], ["O", 0.1903, 0.3572, 0.6116], ["O", 0.7071, 0.3973, 0.9029], ["O", 0.7109, 0.506, 0.7689], ["O", 0.3239, 0.6951, 0.6093], ["Ba", 0.7065, 0.0606, 0.839], ["O", 0.1643, 0.1912, 0.6613], ["O", 0.204, 0.5797, 0.8072], ["Zr", 0.5921, 0.4676, 0.6931], ["O", 0.6242, 0.579, 0.8896], ["Zr", 0.6186, 0.9312, 0.6324], ["Ba", 0.205, 0.5925, 0.7392], ["N", 0.01, 0.8825, 0.6627], ["Zr", 0.2486, 0.3154, 0.6944], ["Ba", 0.5094, 0.9877, 0.6979], ["Zr", 0.8364, 0.4962, 0.6339], ["Ba", 0.9348, 0.5212, 0.8013], ["Zr", 0.3304, 0.9154, 0.8806], ["O", 0.4405, 0.9799, 0.8437], ["O", 0.8032, 0.1735, 0.7233], ["Ba", 0.9377, 0.9188, 0.7816], ["O", 0.8863, 0.3928, 0.6629], ["N", 0.001, 0.5974, 0.7078], ["Ba", 0.8911, 0.9757, 0.7037], ["O", 0.4475, 0.8248, 0.6569], ["O", 0.8323, 0.6906, 0.9617], ["Zr", 0.3286, 0.3481, 0.9459], ["O", 0.816, 0.1043, 0.8842], ["O", 0.7924, 0.2509, 0.7955], ["N", 0.3866, 0.4189, 0.7849], ["O", 0.1329, 0.1605, 0.7222], ["Zr", 0.8373, 0.8017, 0.6384], ["O", 0.1961, 0.7471, 0.8562], ["O", 0.6397, 0.1062, 0.6551], ["Zr", 0.0147, 0.8215, 0.9394], ["Zr", 0.2297, 0.8926, 0.7637], ["Zr", 0.8639, 0.6127, 0.7352], ["Ba", 0.0408, 0.1021, 0.8819], ["Zr", 0.2926, 0.8343, 0.6318], ["O", 0.3844, 0.7846, 0.8991], ["Zr", 0.8282, 0.6024, 0.8924], ["O", 0.3241, 0.0094, 0.6557], ["O", 0.1435, 0.7142, 0.6583], ["O", 0.4775, 0.6906, 0.7477], ["Zr", 0.2598, 0.2473, 0.755], ["Zr", 0.5102, 0.3343, 0.8901], ["O", 0.4618, 0.1219, 0.903], ["Ba", 0.7315, 0.1978, 0.9229], ["O", 0.8854, 0.623, 0.8529], ["O", 0.0252, 0.7079, 0.7639], ["N", 0.2968, 0.0987, 0.7681], ["O", 0.7502, 0.0003, 0.7715], ["Ba", 0.6605, 0.7487, 0.9304], ["N", 0.3497, 0.187, 0.9608], ["O", 0.9415, 0.4147, 0.7506], ["Ba", 0.5954, 0.2501, 0.7571], ["O", 0.2024, 0.9064, 0.9126], ["O", 0.8514, 0.6684, 0.6097], ["Zr", 0.5236, 0.1784, 0.6365]]}, "structure_after_r2scan": {"lattice_angstrom": [[9.567, 5.524, 0.0], [-9.567, 5.524, 0.0], [0.0, 0.0, 49.022]], "sites_fractional": [["Ga", 0.9988, 0.497, 0.5738], ["Ga", 0.1645, 0.835, 0.5718], ["Ga", 0.9976, 0.996, 0.5741], ["Ga", 0.1656, 0.3319, 0.5752], ["Ga", 0.331, 0.6688, 0.5727], ["Ga", 0.3325, 0.1631, 0.574], ["Ga", 0.4999, 0.4998, 0.5621], ["Ga", 0.6681, 0.8283, 0.5732], ["Ga", 0.499, 0.9988, 0.572], ["Ga", 0.6692, 0.3342, 0.5744], ["Ga", 0.8379, 0.6637, 0.5722], ["Ga", 0.8232, 0.1547, 0.572], ["N", 0.1632, 0.6657, 0.5594], ["N", 0.3338, 0.0001, 0.5589], ["N", 0.1659, 0.1645, 0.5608], ["N", 0.3313, 0.501, 0.5592], ["N", 0.5027, 0.8324, 0.5597], ["N", 0.499, 0.3305, 0.5593], ["N", 0.6707, 0.6649, 0.5585], ["N", 0.833, 0.9927, 0.5589], ["N", 0.6631, 0.1667, 0.5591], ["N", 0.8333, 0.497, 0.559], ["N", 0.9984, 0.8329, 0.559], ["N", 0.9959, 0.3268, 0.5608], ["Ga", 0.1652, 0.6665, 0.5198], ["Ga", 0.3335, 1.0, 0.5196], ["Ga", 0.1662, 0.1661, 0.5207], ["Ga", 0.3293, 0.4999, 0.5188], ["Ga", 0.5007, 0.8337, 0.5199], ["Ga", 0.5001, 0.3292, 0.5189], ["Ga", 0.6707, 0.67, 0.5184], ["Ga", 0.8342, 0.9993, 0.5196], ["Ga", 0.6663, 0.1668, 0.5197], ["Ga", 0.8335, 0.4993, 0.5198], ["Ga", 0.0002, 0.8341, 0.5196], ["Ga", 0.9991, 0.3325, 0.5206], ["N", 0.0, 0.5, 0.5063], ["N", 0.1667, 0.8333, 0.5063], ["N", 0.0, 0.0, 0.5063], ["N", 0.1667, 0.3333, 0.5063], ["N", 0.3333, 0.6667, 0.5063], ["N", 0.3333, 0.1667, 0.5063], ["N", 0.5, 0.5, 0.5063], ["N", 0.6667, 0.8333, 0.5063], ["N", 0.5, 0.0, 0.5063], ["N", 0.6667, 0.3333, 0.5063], ["N", 0.8333, 0.6667, 0.5063], ["N", 0.8333, 0.1667, 0.5063], ["Ga", 0.0, 0.5, 0.4664], ["Ga", 0.1667, 0.8333, 0.4664], ["Ga", 0.0, 0.0, 0.4664], ["Ga", 0.1667, 0.3333, 0.4664], ["Ga", 0.3333, 0.6667, 0.4664], ["Ga", 0.3333, 0.1667, 0.4664], ["Ga", 0.5, 0.5, 0.4664], ["Ga", 0.6667, 0.8333, 0.4664], ["Ga", 0.5, 0.0, 0.4664], ["Ga", 0.6667, 0.3333, 0.4664], ["Ga", 0.8333, 0.6667, 0.4664], ["Ga", 0.8333, 0.1667, 0.4664], ["N", 0.1667, 0.6667, 0.4533], ["N", 0.3333, 1.0, 0.4533], ["N", 0.1667, 0.1667, 0.4533], ["N", 0.3333, 0.5, 0.4533], ["N", 0.5, 0.8333, 0.4533], ["N", 0.5, 0.3333, 0.4533], ["N", 0.6667, 0.6667, 0.4533], ["N", 0.8333, 1.0, 0.4533], ["N", 0.6667, 0.1667, 0.4533], ["N", 0.8333, 0.5, 0.4533], ["N", 0.0, 0.8333, 0.4533], ["N", 1.0, 0.3333, 0.4533], ["Ga", 0.1667, 0.6667, 0.4134], ["Ga", 0.3333, 1.0, 0.4134], ["Ga", 0.1667, 0.1667, 0.4134], ["Ga", 0.3333, 0.5, 0.4134], ["Ga", 0.5, 0.8333, 0.4134], ["Ga", 0.5, 0.3333, 0.4134], ["Ga", 0.6667, 0.6667, 0.4134], ["Ga", 0.8333, 1.0, 0.4134], ["Ga", 0.6667, 0.1667, 0.4134], ["Ga", 0.8333, 0.5, 0.4134], ["Ga", 0.0, 0.8333, 0.4134], ["Ga", 1.0, 0.3333, 0.4134], ["N", 0.0, 0.5, 0.4004], ["N", 0.1667, 0.8333, 0.4004], ["N", 0.0, 0.0, 0.4004], ["N", 0.1667, 0.3333, 0.4004], ["N", 0.3333, 0.6667, 0.4004], ["N", 0.3333, 0.1667, 0.4004], ["N", 0.5, 0.5, 0.4004], ["N", 0.6667, 0.8333, 0.4004], ["N", 0.5, 0.0, 0.4004], ["N", 0.6667, 0.3333, 0.4004], ["N", 0.8333, 0.6667, 0.4004], ["N", 0.8333, 0.1667, 0.4004], ["Ga", 0.0, 0.5, 0.3604], ["Ga", 0.1667, 0.8333, 0.3604], ["Ga", 0.0, 0.0, 0.3604], ["Ga", 0.1667, 0.3333, 0.3604], ["Ga", 0.3333, 0.6667, 0.3604], ["Ga", 0.3333, 0.1667, 0.3604], ["Ga", 0.5, 0.5, 0.3604], ["Ga", 0.6667, 0.8333, 0.3604], ["Ga", 0.5, 0.0, 0.3604], ["Ga", 0.6667, 0.3333, 0.3604], ["Ga", 0.8333, 0.6667, 0.3604], ["Ga", 0.8333, 0.1667, 0.3604], ["N", 0.1667, 0.6667, 0.3474], ["N", 0.3333, 1.0, 0.3474], ["N", 0.1667, 0.1667, 0.3474], ["N", 0.3333, 0.5, 0.3474], ["N", 0.5, 0.8333, 0.3474], ["N", 0.5, 0.3333, 0.3474], ["N", 0.6667, 0.6667, 0.3474], ["N", 0.8333, 1.0, 0.3474], ["N", 0.6667, 0.1667, 0.3474], ["N", 0.8333, 0.5, 0.3474], ["N", 0.0, 0.8333, 0.3474], ["N", 1.0, 0.3333, 0.3474], ["H", 0.3333, 1.0, 0.3266], ["H", 0.1667, 0.1667, 0.3266], ["H", 0.3333, 0.5, 0.3266], ["H", 0.5, 0.8333, 0.3266], ["H", 0.6667, 0.6667, 0.3266], ["H", 0.6667, 0.1667, 0.3266], ["H", 0.8333, 0.5, 0.3266], ["H", 0.0, 0.8333, 0.3266], ["H", 1.0, 0.3333, 0.3266], ["Ga", 0.9801, 0.481, 0.0006], ["Ga", 0.169, 0.8382, 0.9993], ["Ga", 0.0053, 0.0015, 0.9953], ["Ga", 0.1651, 0.3353, 0.9994], ["Ga", 0.3302, 0.6622, 0.0074], ["Ga", 0.3383, 0.1705, 0.9979], ["Ga", 0.5063, 0.5073, 0.9979], ["Ga", 0.6683, 0.8392, 0.0059], ["Ga", 0.4995, 0.0036, 0.9963], ["Ga", 0.6806, 0.3333, 0.0004], ["Ga", 0.8377, 0.6744, 0.9987], ["Ga", 0.8303, 0.1839, 0.0006], ["N", 0.1581, 0.6569, 0.0117], ["N", 0.3365, 0.0039, 0.0133], ["N", 0.1675, 0.1687, 0.0116], ["N", 0.3365, 0.4984, 0.0138], ["N", 0.4972, 0.8336, 0.013], ["N", 0.5108, 0.3411, 0.0111], ["N", 0.669, 0.6723, 0.0129], ["N", 0.8363, 0.0104, 0.0099], ["N", 0.6595, 0.1614, 0.0149], ["N", 0.833, 0.5085, 0.014], ["N", 0.0013, 0.8385, 0.0132], ["N", 0.004, 0.3328, 0.015], ["Ga", 0.1628, 0.6657, 0.053], ["Ga", 0.3343, 0.0016, 0.0522], ["Ga", 0.1668, 0.1659, 0.0515], ["Ga", 0.3336, 0.4971, 0.0536], ["Ga", 0.5001, 0.836, 0.0539], ["Ga", 0.5013, 0.3335, 0.0516], ["Ga", 0.667, 0.6651, 0.0531], ["Ga", 0.8374, 0.0042, 0.0523], ["Ga", 0.6649, 0.1657, 0.0536], ["Ga", 0.8327, 0.5013, 0.0533], ["Ga", 0.0001, 0.8345, 0.0522], ["Ga", 0.0014, 0.3335, 0.0538], ["N", 0.0, 0.5, 0.066], ["N", 0.1667, 0.8333, 0.066], ["N", 0.0, 0.0, 0.066], ["N", 0.1667, 0.3333, 0.066], ["N", 0.3333, 0.6667, 0.066], ["N", 0.3333, 0.1667, 0.066], ["N", 0.5, 0.5, 0.066], ["N", 0.6667, 0.8333, 0.066], ["N", 0.5, 0.0, 0.066], ["N", 0.6667, 0.3333, 0.066], ["N", 0.8333, 0.6667, 0.066], ["N", 0.8333, 0.1667, 0.066], ["Ga", 0.0, 0.5, 0.106], ["Ga", 0.1667, 0.8333, 0.106], ["Ga", 0.0, 0.0, 0.106], ["Ga", 0.1667, 0.3333, 0.106], ["Ga", 0.3333, 0.6667, 0.106], ["Ga", 0.3333, 0.1667, 0.106], ["Ga", 0.5, 0.5, 0.106], ["Ga", 0.6667, 0.8333, 0.106], ["Ga", 0.5, 0.0, 0.106], ["Ga", 0.6667, 0.3333, 0.106], ["Ga", 0.8333, 0.6667, 0.106], ["Ga", 0.8333, 0.1667, 0.106], ["N", 0.1667, 0.6667, 0.119], ["N", 0.3333, 1.0, 0.119], ["N", 0.1667, 0.1667, 0.119], ["N", 0.3333, 0.5, 0.119], ["N", 0.5, 0.8333, 0.119], ["N", 0.5, 0.3333, 0.119], ["N", 0.6667, 0.6667, 0.119], ["N", 0.8333, 1.0, 0.119], ["N", 0.6667, 0.1667, 0.119], ["N", 0.8333, 0.5, 0.119], ["N", 0.0, 0.8333, 0.119], ["N", 1.0, 0.3333, 0.119], ["Ga", 0.1667, 0.6667, 0.1589], ["Ga", 0.3333, 1.0, 0.1589], ["Ga", 0.1667, 0.1667, 0.1589], ["Ga", 0.3333, 0.5, 0.1589], ["Ga", 0.5, 0.8333, 0.1589], ["Ga", 0.5, 0.3333, 0.1589], ["Ga", 0.6667, 0.6667, 0.1589], ["Ga", 0.8333, 1.0, 0.1589], ["Ga", 0.6667, 0.1667, 0.1589], ["Ga", 0.8333, 0.5, 0.1589], ["Ga", 0.0, 0.8333, 0.1589], ["Ga", 1.0, 0.3333, 0.1589], ["N", 0.0, 0.5, 0.172], ["N", 0.1667, 0.8333, 0.172], ["N", 0.0, 0.0, 0.172], ["N", 0.1667, 0.3333, 0.172], ["N", 0.3333, 0.6667, 0.172], ["N", 0.3333, 0.1667, 0.172], ["N", 0.5, 0.5, 0.172], ["N", 0.6667, 0.8333, 0.172], ["N", 0.5, 0.0, 0.172], ["N", 0.6667, 0.3333, 0.172], ["N", 0.8333, 0.6667, 0.172], ["N", 0.8333, 0.1667, 0.172], ["Ga", 0.0, 0.5, 0.2119], ["Ga", 0.1667, 0.8333, 0.2119], ["Ga", 0.0, 0.0, 0.2119], ["Ga", 0.1667, 0.3333, 0.2119], ["Ga", 0.3333, 0.6667, 0.2119], ["Ga", 0.3333, 0.1667, 0.2119], ["Ga", 0.5, 0.5, 0.2119], ["Ga", 0.6667, 0.8333, 0.2119], ["Ga", 0.5, 0.0, 0.2119], ["Ga", 0.6667, 0.3333, 0.2119], ["Ga", 0.8333, 0.6667, 0.2119], ["Ga", 0.8333, 0.1667, 0.2119], ["N", 0.1667, 0.6667, 0.225], ["N", 0.3333, 1.0, 0.225], ["N", 0.1667, 0.1667, 0.225], ["N", 0.3333, 0.5, 0.225], ["N", 0.5, 0.8333, 0.225], ["N", 0.5, 0.3333, 0.225], ["N", 0.6667, 0.6667, 0.225], ["N", 0.8333, 1.0, 0.225], ["N", 0.6667, 0.1667, 0.225], ["N", 0.8333, 0.5, 0.225], ["N", 0.0, 0.8333, 0.225], ["N", 1.0, 0.3333, 0.225], ["H", 0.3333, 1.0, 0.2458], ["H", 0.1667, 0.1667, 0.2458], ["H", 0.3333, 0.5, 0.2458], ["H", 0.5, 0.8333, 0.2458], ["H", 0.6667, 0.6667, 0.2458], ["H", 0.6667, 0.1667, 0.2458], ["H", 0.8333, 0.5, 0.2458], ["H", 0.0, 0.8333, 0.2458], ["H", 1.0, 0.3333, 0.2458], ["O", 0.9842, 0.4931, 0.6109], ["O", 0.8325, 0.3298, 0.9759], ["Ba", 0.2, 0.5184, 0.6521], ["Zr", 0.8804, 0.1971, 0.7629], ["Ba", 0.4602, 0.4444, 0.6278], ["O", 0.669, 0.6992, 0.7842], ["Zr", 0.3226, 0.7839, 0.8188], ["O", 0.1859, 0.2926, 0.8407], ["Zr", 0.5625, 0.8077, 0.7785], ["Ba", 0.21, 0.6507, 0.9346], ["Ba", 0.6581, 0.6105, 0.8319], ["Zr", 0.1622, 0.0238, 0.6378], ["O", 0.2013, 0.9814, 0.8624], ["O", 0.7308, 0.592, 0.6582], ["N", 0.4188, 0.3572, 0.7267], ["O", 0.1173, 0.3734, 0.6978], ["N", 0.3916, 0.8496, 0.7781], ["Ba", 0.9529, 0.2013, 0.6401], ["O", 0.5205, 0.2972, 0.6648], ["O", 0.2555, 0.8414, 0.7209], ["N", 0.1856, 0.8401, 0.9623], ["O", 0.9934, 0.9738, 0.9586], ["O", 0.4835, 0.9874, 0.6101], ["O", 0.9659, 0.7985, 0.7236], ["Zr", 0.0898, 0.7774, 0.694], ["N", 0.0746, 0.2271, 0.7758], ["O", 0.6577, 0.7854, 0.6104], ["O", 0.8994, 0.7984, 0.9043], ["O", 0.1739, 0.8728, 0.6087], ["O", 0.3511, 0.1729, 0.6116], ["O", 0.9784, 0.6146, 0.9216], ["O", 0.4884, 0.532, 0.9612], ["N", 0.1617, 0.8313, 0.8083], ["O", 0.4116, 0.4708, 0.6761], ["Ba", 0.3133, 0.5382, 0.8678], ["O", 0.9203, 0.8655, 0.833], ["N", 0.6648, 0.3442, 0.6128], ["Ba", 0.3453, 0.1414, 0.8222], ["O", 0.769, 0.9216, 0.6576], ["O", 0.7678, 0.084, 0.6064], ["O", 0.1687, 0.3718, 0.9626], ["N", 0.336, 0.3537, 0.905], ["O", 0.5151, 0.7712, 0.8204], ["O", 0.685, 0.6141, 0.723], ["Zr", 0.207, 0.3725, 0.8042], ["O", 0.9908, 0.9831, 0.6124], ["Zr", 0.3592, 0.0245, 0.9416], ["Zr", 0.8729, 0.3576, 0.7035], ["N", 0.5205, 0.0108, 0.9589], ["N", 0.7079, 0.3793, 0.7132], ["Zr", 0.545, 0.528, 0.7576], ["O", 0.5118, 0.3484, 0.8516], ["Zr", 0.0608, 0.8069, 0.8437], ["O", 0.1872, 0.3529, 0.6115], ["O", 0.7108, 0.3787, 0.9001], ["O", 0.7084, 0.4831, 0.7698], ["O", 0.3199, 0.6857, 0.6092], ["Ba", 0.7059, 0.0366, 0.8392], ["O", 0.1778, 0.1878, 0.6594], ["O", 0.2109, 0.5572, 0.812], ["Zr", 0.5858, 0.4539, 0.6947], ["O", 0.634, 0.5667, 0.8907], ["Zr", 0.6242, 0.9298, 0.6329], ["Ba", 0.1976, 0.571, 0.738], ["N", 0.0099, 0.8721, 0.6629], ["Zr", 0.2452, 0.2978, 0.6941], ["Ba", 0.5045, 0.9779, 0.698], ["Zr", 0.8331, 0.4886, 0.6342], ["Ba", 0.9301, 0.4973, 0.8019], ["Zr", 0.3403, 0.9095, 0.8806], ["O", 0.4447, 0.9687, 0.8431], ["O", 0.7966, 0.1538, 0.722], ["Ba", 0.9377, 0.8979, 0.7817], ["O", 0.8844, 0.3826, 0.662], ["N", 0.9944, 0.5783, 0.7073], ["Ba", 0.8751, 0.9494, 0.7063], ["O", 0.452, 0.8172, 0.6566], ["O", 0.835, 0.6801, 0.9619], ["Zr", 0.3263, 0.3517, 0.9451], ["O", 0.8018, 0.0591, 0.8869], ["O", 0.7878, 0.2243, 0.7954], ["N", 0.3795, 0.3882, 0.7853], ["O", 0.1301, 0.1374, 0.7207], ["Zr", 0.8344, 0.791, 0.6393], ["O", 0.2059, 0.7309, 0.8577], ["O", 0.6403, 0.1009, 0.6555], ["Zr", 0.0093, 0.8104, 0.9397], ["Zr", 0.2254, 0.8669, 0.7645], ["Zr", 0.8595, 0.5889, 0.7361], ["Ba", 0.0456, 0.0853, 0.8807], ["Zr", 0.2961, 0.8258, 0.6323], ["O", 0.4044, 0.7805, 0.8981], ["Zr", 0.8342, 0.5858, 0.8935], ["O", 0.3298, 0.0045, 0.6551], ["O", 0.1507, 0.7107, 0.6593], ["O", 0.4695, 0.6625, 0.7495], ["Zr", 0.2543, 0.2222, 0.7542], ["Zr", 0.5112, 0.3372, 0.8901], ["O", 0.4594, 0.1152, 0.903], ["Ba", 0.7297, 0.1824, 0.9222], ["O", 0.891, 0.6044, 0.8542], ["O", 0.0248, 0.6798, 0.7642], ["N", 0.2886, 0.0728, 0.768], ["O", 0.7488, 0.9752, 0.7685], ["Ba", 0.661, 0.7645, 0.9216], ["N", 0.349, 0.1893, 0.9598], ["O", 0.93, 0.3928, 0.75], ["Ba", 0.5906, 0.2288, 0.7571], ["O", 0.2094, 0.8849, 0.9127], ["O", 0.8485, 0.663, 0.6096], ["Zr", 0.5237, 0.1715, 0.6366]]}, "definitions": "The barrier for holes is the channel's valence edge less the insulator's, and that for electrons is the insulator's conduction edge less the channel's. By our own rule, the glass's valence edge passes over one filled level for every 20 anions, which in oxides usually puts it 0.2 to 0.7 eV under the highest, and with nitrogen can put it further. Its conduction edge passes over up to as many empty levels that are spread over fewer than ten atoms.", "run_times": ["r²SCAN and HSE06 on the channel's crystal (4 atoms): 11 s on 16 vCPUs (Intel Xeon).", "melt, quench and vibrations of the glass with PET-MAD, 6 runs (98 atoms): 1,295 to 1,901 s each on 4 vCPUs (AMD EPYC).", "r²SCAN relaxation of the glass in the DFT code, 6 runs (98 atoms): 271 to 665 s each on 16 vCPUs (Intel Xeon).", "levels of the glass in the DFT code, once with HSE06 and twice with dielectric-dependent PBE0, 6 runs (98 atoms): 406 to 745 s each on 16 vCPUs (Intel Xeon).", "melt and quench of the insulator on the channel with PET-MAD, 10 runs (279 atoms): 541 to 3,741 s each on 16 vCPUs (AMD EPYC, Intel Xeon).", "r²SCAN relaxation of the stack in the DFT code, 10 runs (369 atoms): 505 to 1,598 s each on 16 vCPUs (Intel Xeon)."]}